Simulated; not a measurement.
{"formula": "CsCeF5", "space_group": "Immm", "property": "spin–orbit splittings at the band edges", "method": {"name": "r²SCAN with spin–orbit coupling", "program": "dft", "known_error": "In our tests on 11 semiconductors with no atom heavier than tellurium, r²SCAN's split-off energies were typically 5% under the measured ones (in Carrier and Wei, arXiv:cond-mat/0403409), while its gaps are usually too narrow, and its spin splittings have had only one test against measurement (Sakano et al., arXiv:1205.3005)."}, "notes": ["The bands, and so the gap, were made self-consistent with spin–orbit coupling, with no atom moved.", "The crystal has an inversion, which with time reversal keeps every level twofold, so no band's spins are split.", "Coordinates of k are in the reciprocal axes of the conventional cell.", "The remaining notes are on the crystal's structure and ground state.", "The gap of a halide in r²SCAN is typically 25 to 35% too narrow, by our tests."], "values": {"r²SCAN_gap_without_the_coupling_eV": 3.3, "r²SCAN_gap_with_the_coupling_eV": 3.16, "valence_top_at": "Γ", "conduction_bottom_at": "zone-boundary point k = (0.5, 0, 0.5)", "valence_spin_splitting_meV": 0, "valence_spin_splitting_coefficient_α_eV_Å": 0, "conduction_spin_splitting_meV": 0, "conduction_spin_splitting_coefficient_α_eV_Å": 0}, "structure": {"cell": {"a": 4.584, "b": 8.248, "c": 10.1}, "sites": [["Cs", "2a", 0, 0, 0], ["Ce", "2c", 0.5, 0.5, 0], ["F", "2d", 0.5, 0, 0.5], ["F", "4h", 0, 0.259, 0.5], ["F", "4i", 0, 0, 0.2922]], "relaxed_in": "r²SCAN", "starting_structure": "a calculated one from the Alexandria database"}, "ground_state": {"method": "r²SCAN", "program": "dft", "energy_above_hull_meV_per_atom": 94, "magnetic_order": "none"}, "notes_on_the_results": {"notes": ["Without the coupling, neither edge is a threefold level that lies clear of the other bands, so no split-off energy is given.", "The remaining notes are on the crystal's structure and ground state.", "The crystal lies 94 meV per atom above another structure of this formula, a measured one (COD 2239415) in space group P2_1/c."]}, "run_times": {"this_property": ["r²SCAN+SOC single point with band energies (7 atoms, 45 k-points, with a search for the band edges over many further k-points): 10 s on 16 vCPUs (Intel Xeon)."]}}